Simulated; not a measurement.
{"subject": "Diffusion of one Ru adatom at an A step (with a square microfacet), with In in every third site of its edge, of Ru(0001)", "series": ["Ru adatoms at an A step (with a square microfacet) of Ru(0001), with a solute in its edge, in which the solute changes"], "substrate": "The cell has InRu₁₀₇ and one adatom, in 8.07 × 19.12 Å at 90°, and is 24.5 Å high. It was cut from the hcp crystal (a = 2.691 Å in PBEsol, and r²SCAN+rVV10's c/a of 1.577), with close-packed rows along x, and its lowest 54 atoms are held. The slab is the vicinal (1 0 -1 8) face, whose straight steps have no kinks and lie only four or five rows apart. The added element's arrangement is a chosen model, and wasn't compared with others, such as mixed, clustered or misfitted ones. The clean slab was relaxed in each semilocal method, also from one random shake, which found nothing lower by over 0.02 eV. No other reconstruction was tried, whatever the real face does.", "method": {"PBEsol": "Plane-wave PAW in the DFT code, with a cutoff of 420 eV (the middle of a smooth one), 4 × 2 k-points shifted off Γ, Gaussian smearing of 0.15 eV extrapolated to zero, and a dipole correction. Spin is collinear, with a free moment. Each site and saddle is converged to 0.03 eV/Å on DFT's own forces, and each saddle's DFT curvature along its path is negative or nearly zero, unless a doubt says otherwise. Forces had an SCF tolerance of 1e-6 eV an atom, which is looser than the default. Each energy had the default, and the program's search for lower electronic states. In a magnetic slab that search keeps the order of the slab's moments.", "r²SCAN+rVV10": "Converged in the same way at its own lattice constant (+0.2%), with a cutoff of 450 eV. Its points began at PBEsol's, and it had no search of its own for other sites or paths.", "RPBE": "Converged in the same way at its own lattice constant (+1.6%), with a cutoff of 420 eV. Its points began at PBEsol's, and it had no search of its own for other sites or paths.", "search": "The learned potential PET-MAD-S v1.6.0 and then PET-OMAD-S v1.0.0, corrected to this case's 66 PBEsol points, proposed the structures. From 32 unlike places it found 13 sites and traced 11 paths between sites, and 6 exchanges with one surface atom, of which DFT followed the lowest if it came within about 0.6 eV of the hops. Every energy here is DFT's, but which sites a saddle joins, and the stability of each point in other directions, rest on that corrected potential.", "left_out": "The energies have no zero-point or thermal part, and no spin–orbit coupling. The cell is neutral, and the surface has no defects but those named."}, "known_errors": ["Against 5 measured barriers along steps, r²SCAN+rVV10's median error is 35% (0.27 eV), and against 10 measured Ehrlich–Schwoebel barriers it is 0.15 eV (120% of their mean size), with 0.68 eV the worst. PBEsol's are 39% and 136%, and RPBE's 30% and 98%. Always guessing the median measured value would err by 18% and 0.05 eV (44%), so both miss our marks. It was noticed afterwards that one measured descent probably counts from a trap at the step's brink. Counted so, r²SCAN+rVV10's median error falls to 0.10 eV (85%), which still misses. Real steps have kinks, at which descent can be easier. On flat faces, mostly of metals, r²SCAN+rVV10's barriers have a median error of 26% against 87 measurements, which misses our mark of 20%.", "Against 26 measured adsorption energies of metal atoms, nearly all on metals, r²SCAN+rVV10's median error is 26% (0.53 eV; always guessing the measured median gives 15%), and it binds too strongly in 21. That misses our mark of 10%.", "A harder search from other starts, begun on another potential, was made for 7 random cases of this sort (1 slower one had not ended, and may do worse). It changed none of 27 barriers by over 0.03 eV, and 1 more had a value in only one of the searches. Rearranged structures are only met by chance, and it met one over 0.1 eV below the usual search's lowest in none of those cases.", "In 4 random cases at steps, one more layer with a finer k-mesh and more vacuum changed barriers by a mean of 0.02 eV (4% of their mean size) and at most 0.05 eV, and adsorption energies by a mean of 0.01 eV (1% or less of their mean size) and at most 0.01 eV. It changed one case's Ehrlich–Schwoebel barriers by more, from +0.09 to -0.06 eV by a hop, and from -0.07 to -0.16 by exchange. Wider terraces weren't tried. "], "meanings": "An adsorption energy is from the clean slab and the free atom, and is negative where the atom binds. The terrace's hop runs along the step, between the first and second rows behind the edge's own. A barrier for descending counts from the lowest site at the brink, or from the terrace's if the brink has none. An Ehrlich–Schwoebel barrier is the descent's saddle less that of the terrace's hop. In an exchange the adatom takes the place of an atom of the edge, and pushes it out to the step's foot. Exchange on the terrace and along the foot isn't covered, though on some (100) faces it is the terrace's easier move.", "doubts": ["Some of these results are doubtful; see the notes after them."], "energies_eV": {"barrier for hopping along the step's foot": {"PBEsol": 1.662, "r²SCAN+rVV10": 1.312, "RPBE": 1.4}, "barrier for descending by a hop": {"PBEsol": 1.102, "r²SCAN+rVV10": 0.816, "RPBE": 0.848}, "barrier for descending by exchange": {"PBEsol": 0.51, "r²SCAN+rVV10": 0.437, "RPBE": 0.493}, "energy at the step's foot, from the terrace": {"PBEsol": -1.215, "r²SCAN+rVV10": -1.179, "RPBE": -0.97}, "adsorption energy at the step's foot": {"PBEsol": -7.403, "r²SCAN+rVV10": -6.343, "RPBE": -5.705}, "adsorption energy in the rearranged structure": {"PBEsol": -7.687}}, "agreement_between_methods": ["The barrier for hopping along the step's foot spans 0.350 eV among these 3 methods, or 24% of their mean size.", "They disagree on the sign of the Ehrlich–Schwoebel barrier, by exchange.", "The adsorption energy at the step's foot spans 1.698 eV among these 3 methods, or 26% of their mean size.", "Of descent by a hop and descent by exchange, descent by exchange is lower in PBEsol, r²SCAN+rVV10 and RPBE."], "rates_per_second": {"about": "At 25, 100, 250 and 400 °C, for crossing one copy of that saddle from the site that its barrier counts from, by transition-state theory with no tunnelling or recrossing. Every method takes PBEsol's prefactors, which treat the adatom alone, on a held slab, as a quantum harmonic oscillator. The prefactors haven't been checked against measurements, and an error of 0.1 eV in a barrier changes a rate 49-fold at 25 °C and 5.6-fold at 400 °C.", "hopping on the terrace": {"prefactor": "3.4e12, 3.3e12, 3.3e12, 3.3e12 (from vibrations of 3.6, 3.6 and 6.7 THz at the site, and 4.2 and 6.2 THz across the saddle)", "PBEsol": "5.9e-3, 5.4e0, 1.3e4, 9.7e5", "r²SCAN+rVV10": "9.9e1, 1.3e4, 3.3e6, 7.2e7", "RPBE": "5.2e-2, 3.1e1, 4.5e4, 2.5e6", "fastest_over_slowest": "1.7e4, 2.4e3, 2.6e2, 74"}, "hopping along the step's foot": {"prefactor": "8.2e12, 8.1e12, 8.0e12, 7.9e12 (from vibrations of 4.0, 4.1 and 6.2 THz at the site, and 2.7 and 4.8 THz across the saddle)", "PBEsol": "6.6e-16, 2.9e-10, 7.8e-4, 2.9e0", "r²SCAN+rVV10": "5.4e-10, 1.5e-5, 1.8e0, 1.2e3", "RPBE": "1.8e-11, 1.0e-6, 2.6e-1, 2.6e2", "fastest_over_slowest": "8.2e5, 5.3e4, 2.4e3, 4.2e2"}, "descending by a hop": {"prefactor": "4.6e12, 4.6e12, 4.6e12, 4.5e12 (from vibrations of 3.3, 3.3 and 6.7 THz at the site, and 2.8 and 5.7 THz across the saddle)", "PBEsol": "1.1e-6, 6.0e-3, 1.1e2, 2.5e4", "r²SCAN+rVV10": "7.5e-2, 4.4e1, 6.3e4, 3.5e6", "RPBE": "2.1e-2, 1.6e1, 3.1e4, 2.0e6", "fastest_over_slowest": "6.8e4, 7.3e3, 5.7e2, 1.4e2"}, "descending by exchange": {"prefactor": "3.4e12, 3.3e12, 3.3e12, 3.3e12 (assumed to be that for hopping on the terrace, so these rates may be tenfold off or more)", "PBEsol": "8.1e3, 4.3e5, 4.1e7, 5.1e8", "r²SCAN+rVV10": "1.4e5, 4.2e6, 2.1e8, 1.8e9", "RPBE": "1.6e4, 7.4e5, 5.9e7, 6.8e8", "fastest_over_slowest": "17, 9.7, 5, 3.5"}}, "sites_and_saddles_in_PBEsol": {"terrace site": {"nearest_neighbours_A": "1 Ru at 2.34, 2 Ru at 2.36", "distance_beyond_the_edge's_row_A": -3.04, "height_over_the_edge's_row_A": 1.73, "most_displaced_atom_of_the_slab": "Ru, by 0.16 Å", "adatom's_Bader_charge_e": -0.07, "adatom's_Hirshfeld_moment_muB": 0.0, "change_in_the_work_function_eV": -0.27, "atoms_around_the_adatom_A": "Ru 0.00 0.00 0.00; Ru 0.00 -1.27 -1.97; Ru -1.46 1.20 -1.40; Ru 1.46 1.20 -1.40; Ru -2.69 -1.09 -1.99; Ru 2.69 -1.09 -1.99; In 0.00 3.56 -0.59; Ru 0.00 0.88 -3.66"}, "saddle on the terrace": {"nearest_neighbours_A": "1 Ru at 2.28, 1 Ru at 2.29, 1 Ru at 2.62", "distance_beyond_the_edge's_row_A": -3.49, "height_over_the_edge's_row_A": 1.72, "most_displaced_atom_of_the_slab": "Ru, by 0.32 Å", "adatom's_Bader_charge_e": -0.06, "adatom's_Hirshfeld_moment_muB": 0.0, "change_in_the_work_function_eV": -0.23, "adatom's_rough_share_of_the_motion_along_the_path": 0.86, "atoms_around_the_adatom_A": "Ru 0.00 0.00 0.00; Ru 0.54 1.80 -1.29; Ru -1.02 -0.83 -1.88; Ru 1.76 -0.73 -1.79; Ru -2.28 1.63 -1.35; Ru 3.14 1.61 -1.36; Ru 0.39 -2.96 -2.39; Ru -0.92 1.30 -3.53; Ru -0.95 3.83 -0.91; Ru 0.39 -0.96 -4.04; Ru 1.75 1.32 -3.55; Ru -3.67 -0.65 -1.91"}, "site at the brink": {"energy_over_the_terrace_site_eV": 0.318, "nearest_neighbours_A": "1 Ru at 2.35, 1 Ru at 2.36, 1 Ru at 2.38", "distance_beyond_the_edge's_row_A": -0.7, "height_over_the_edge's_row_A": 1.77, "most_displaced_atom_of_the_slab": "Ru, by 0.17 Å", "adatom's_Bader_charge_e": -0.07, "adatom's_Hirshfeld_moment_muB": 0.0, "change_in_the_work_function_eV": -0.24, "atoms_around_the_adatom_A": "Ru 0.00 0.00 0.00; Ru 1.36 1.14 -1.55; Ru -1.36 1.14 -1.55; Ru 0.00 -1.24 -2.03; Ru -2.67 -1.14 -2.02; Ru 2.67 -1.14 -2.02; Ru 0.00 0.87 -3.70"}, "saddle of the descent by a hop": {"energy_over_the_terrace_site_eV": 1.419, "nearest_neighbours_A": "2 Ru at 2.32", "distance_beyond_the_edge's_row_A": 0.87, "height_over_the_edge's_row_A": 1.74, "most_displaced_atom_of_the_slab": "Ru, by 0.04 Å", "adatom's_Bader_charge_e": 0.02, "adatom's_Hirshfeld_moment_muB": 1.47, "cell's_moment_muB": 1.59, "change_in_the_work_function_eV": -0.26, "adatom's_rough_share_of_the_motion_along_the_path": 0.92, "atoms_around_the_adatom_A": "Ru 0.00 0.00 0.00; Ru 1.31 -0.46 -1.86; Ru -1.31 -0.46 -1.86; Ru 0.00 -2.61 -2.36; Ru -1.35 1.64 -3.49; Ru 1.35 1.64 -3.49; Ru 0.00 -0.66 -4.06"}, "saddle of the descent by exchange": {"energy_over_the_terrace_site_eV": 0.828, "nearest_neighbours_A": "1 Ru at 2.27, 1 Ru at 2.47, 1 Ru at 2.48, 1 In at 2.68", "distance_beyond_the_edge's_row_A": -0.45, "height_over_the_edge's_row_A": 0.98, "most_displaced_atom_of_the_slab": "Ru, by 1.60 Å, with its neighbours 1 Ru at 2.27, 1 Ru at 2.35, 1 Ru at 2.39 Å", "adatom's_Bader_charge_e": -0.1, "adatom's_Hirshfeld_moment_muB": 0.33, "cell's_moment_muB": 0.42, "change_in_the_work_function_eV": -0.06, "adatom's_rough_share_of_the_motion_along_the_path": 0.57, "atoms_around_the_adatom_A": "Ru 0.00 0.00 0.00; Ru -0.94 2.00 -0.55; Ru -1.44 -1.53 -1.31; Ru 1.26 -1.68 -1.33; In 2.54 0.76 -0.41; Ru -2.88 0.63 -0.84; Ru 1.24 0.47 -2.97; Ru -1.38 0.48 -2.92; Ru -0.01 2.79 -2.56; Ru -0.07 -1.82 -3.49"}, "site at the step's foot": {"energy_over_the_terrace_site_eV": -1.215, "nearest_neighbours_A": "2 Ru at 2.45, 2 Ru at 2.56, 1 Ru at 2.60", "distance_beyond_the_edge's_row_A": 2.28, "height_over_the_edge's_row_A": -0.08, "most_displaced_atom_of_the_slab": "Ru, by 0.07 Å", "adatom's_Bader_charge_e": -0.03, "adatom's_Hirshfeld_moment_muB": 0.0, "change_in_the_work_function_eV": -0.07, "atoms_around_the_adatom_A": "Ru 0.00 0.00 0.00; Ru -1.40 -0.16 -2.00; Ru 1.41 -0.16 -2.00; Ru -1.27 -2.18 -0.41; Ru 1.27 -2.18 -0.41; Ru 0.00 2.11 -1.51; Ru 0.00 -2.45 -2.56; Ru -2.70 2.12 -1.56; Ru 2.70 2.12 -1.56; Ru 0.00 1.06 -3.92"}, "saddle along the step's foot": {"energy_over_the_terrace_site_eV": 0.447, "nearest_neighbours_A": "1 Ru at 2.37, 1 Ru at 2.52, 1 Ru at 2.53", "distance_beyond_the_edge's_row_A": 3.0, "height_over_the_edge's_row_A": -0.13, "most_displaced_atom_of_the_slab": "In, by 0.10 Å", "adatom's_Bader_charge_e": -0.05, "adatom's_Hirshfeld_moment_muB": 1.12, "cell's_moment_muB": 1.45, "change_in_the_work_function_eV": -0.1, "adatom's_rough_share_of_the_motion_along_the_path": 0.87, "atoms_around_the_adatom_A": "Ru 0.00 0.00 0.00; Ru 0.01 -0.88 -2.20; Ru -1.36 1.39 -1.60; Ru 1.37 1.39 -1.60; In 0.00 -2.82 -0.04; Ru -2.69 -0.85 -2.11; Ru 2.70 -0.85 -2.11; Ru 0.00 3.70 -1.16; Ru -2.76 -2.97 -0.53; Ru 2.77 -2.97 -0.53"}, "rearranged structure": {"energy_over_the_terrace_site_eV": -1.499, "nearest_neighbours_A": "2 Ru at 2.53, 2 Ru at 2.57, 2 Ru at 2.69, 1 Ru at 2.70, 1 In at 2.81", "distance_beyond_the_edge's_row_A": -0.02, "height_over_the_edge's_row_A": 0.03, "most_displaced_atom_of_the_slab": "In, by 2.62 Å, with its neighbours 1 Ru at 2.77, 2 Ru at 2.78, 2 Ru at 2.81 Å", "adatom's_Bader_charge_e": -0.13, "adatom's_Hirshfeld_moment_muB": 0.0, "change_in_the_work_function_eV": -0.04, "atoms_around_the_adatom_A": "Ru 0.00 0.00 0.00; Ru 1.35 -0.17 -2.14; Ru -1.34 -0.17 -2.15; Ru 1.35 -2.13 -0.50; Ru -1.35 -2.13 -0.50; Ru -2.69 0.03 -0.02; Ru -0.03 2.11 -1.67; Ru 2.70 0.00 0.00; In 1.35 2.36 0.74; Ru 0.00 -2.45 -2.67; Ru -2.69 2.13 -1.63; Ru 2.73 2.11 -1.67; Ru 0.00 1.06 -4.05"}}, "clean_surface": {"work_function_eV": {"PBEsol": 4.82, "r²SCAN+rVV10": 4.8, "RPBE": 4.52}, "largest_Hirshfeld_moment_of_an_atom_muB": {"PBEsol": 0.0, "r²SCAN+rVV10": 1.01, "RPBE": 0.0}}, "free_atom": {"moment_muB": {"PBEsol": 4.0, "r²SCAN+rVV10": 4.0, "RPBE": 4.0}}, "notes_on_the_results": {"doubts": ["The search met a structure in which the atom has gone beneath the surface, or displaced or reacted with its atoms, and which is 0.28 eV lower in PBEsol. So any barriers are those of a metastable adatom, and the barrier to that structure, which wasn't calculated, may be lower.", "For the saddle of the descent by exchange, the program warned in r²SCAN+rVV10 that it couldn't confirm the electronic state as the lowest.", "The clean slab is magnetic in r²SCAN+rVV10 (up to 1.01 μB on an atom), but not in PBEsol and RPBE. That magnetism may be an error of the functional, which its values then carry."]}, "run_times": ["r²SCAN+rVV10 relaxation of a bulk metal in the DFT code (2 atoms): 12 s on 8 vCPUs (AMD EPYC).", "r²SCAN+rVV10 relaxation of a clean slab (108 atoms): 5,456 s on 16 vCPUs (AMD EPYC).", "PBEsol relaxation of a bulk metal in the DFT code (2 atoms): 8 s on 8 vCPUs (AMD EPYC).", "PBEsol relaxation of a clean slab, 2 runs (108 atoms): 247 to 553 s each on 16 vCPUs (AMD EPYC).", "search for sites and paths on the learned potential PET-MAD-S v1.6.0 (109 atoms): 983 s on 8 vCPUs (AMD EPYC).", "PBEsol single points that steer the search in the DFT code, 15 runs (109 atoms): 205 to 369 s each on 16 vCPUs (AMD EPYC).", "search for sites and paths on the learned potential PET-OMAD-S v1.0.0, corrected to the DFT points so far, 4 runs (109 atoms): 416 to 582 s each on 8 vCPUs (AMD EPYC, Intel Xeon).", "PBEsol points that settle a minimum, and its search for lower states, in the DFT code, 4 runs (109 atoms): 536 to 887 s each on 16 vCPUs (AMD EPYC).", "PBEsol points that settle a saddle, and its search for lower states, in the DFT code, 5 runs (109 atoms): 1,110 to 3,075 s each on 16 vCPUs (AMD EPYC).", "PBEsol single point of a clean slab, with the search for lower states, in the DFT code (108 atoms): 415 s on 16 vCPUs (AMD EPYC).", "PBEsol states of a free atom in the DFT code (1 atoms): 14 s on 8 vCPUs (AMD EPYC).", "PBEsol single points for the adatom's vibrations in the DFT code, 6 runs (109 atoms): 425 to 957 s each on 16 vCPUs (AMD EPYC).", "r²SCAN+rVV10 single point of a clean slab, with the search for lower states, in the DFT code (108 atoms): 7,273 s on 16 vCPUs (AMD EPYC).", "r²SCAN+rVV10 states of a free atom in the DFT code (1 atoms): 40 s on 8 vCPUs (AMD EPYC).", "r²SCAN+rVV10 points that settle a minimum, and its search for lower states, in the DFT code, 3 runs (109 atoms): 2,901 to 5,125 s each on 32 vCPUs (AMD EPYC).", "r²SCAN+rVV10 points that settle a saddle, and its search for lower states, in the DFT code, 4 runs (109 atoms): 4,409 to 6,864 s each on 32 vCPUs (AMD EPYC).", "RPBE relaxation of a bulk metal in the DFT code (2 atoms): 8 s on 8 vCPUs (AMD EPYC).", "RPBE relaxation of a clean slab, 2 runs (108 atoms): 563 to 925 s each on 16 vCPUs (AMD EPYC).", "RPBE single point of a clean slab, with the search for lower states, in the DFT code (108 atoms): 721 s on 16 vCPUs (AMD EPYC).", "RPBE states of a free atom in the DFT code (1 atoms): 16 s on 8 vCPUs (AMD EPYC).", "RPBE points that settle a minimum, and its search for lower states, in the DFT code, 3 runs (109 atoms): 921 to 1,049 s each on 16 vCPUs (AMD EPYC).", "RPBE points that settle a saddle, and its search for lower states, in the DFT code, 4 runs (109 atoms): 943 to 1,745 s each on 16 vCPUs (AMD EPYC)."]}